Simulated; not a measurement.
{"material": "amorphous SiO₂/largely crystalline HfO₂ with an oxide layer of 75% V and 25% Zr", "family": "dipole layers between amorphous silica and largely crystalline hafnia", "design": {"dopant": "Zr", "codopant": "V", "share": 75}, "added_cations_1e14_per_cm2": {"V": 5.44, "Zr": 1.81}, "method": "Learned potentials made this structure. NEP89 quenched the two films, and PET-MAD relaxed them, and then, with every mass set to 25 u, melted the middle of the stack at 5000 K, held it at 3200 K for 4.5 ps, cooled it to 1400 K in 9 ps and then to 100 K, and relaxed it. r²SCAN at 500 eV (PAW, Γ point, dipole correction) then relaxed it for up to 12 steps, towards 0.12 eV/Å. Atoms tagged 0 stayed where the potentials put them, and those tagged 2 moved as one body. The undoped stacks' and crystalline oxides' values were calculated beforehand in the DFT code, with the same PAW files. A threshold shift is the vacuum step of a blank, which is the same stack with a layer of HfO₂, less this stack's.", "check_against_measurements": "This method missed its check: for six elements, differences between mean shifts were 0.32 V off, where 0.25 was allowed and predicting no change gives 0.44. That supports a large change's direction, and not its size. The other quantities are unchecked. No measured shift was compared for V. No measured shift was compared for Zr.", "limits": "There is no silicon channel, gate metal or fixed charge, and the layer was put at the interface by hand. The potentials have no explicit long-range electrostatics. PET-MAD's energies favour large dipoles more than r²SCAN's do, so it probably exaggerates differences between layers. The slab's free faces can set its gap. The melt's height is fixed by an assumed volume for each oxide, which the added thickness mostly repeats.", "note": "This is one small glass. Its step scatters from glass to glass by 0.6 to 1.2 V, depending on the layer, so only the mean of many is a prediction. A state's shares are as the DFT code divides it among the atoms, and another division would give other shares.", "zero_of_the_shifts": "The blank only adds HfO₂ to HfO₂, which should shift nothing, yet its vacuum step lies 0.26 ± 0.05 V from that of the stack with no layer, for an unknown cause. So the zero of these shifts is unsure by about that much, and those from the blank were mostly more negative than the measured ones. This layer's mean shift is negative from the blank and positive from the stack with no layer, so the calculation doesn't show which way it moves a threshold.", "threshold_shift_of_all_cells_V": {"mean": -0.141, "standard_error": 0.065, "cells": 125, "mean_from_the_stack_with_no_layer": 0.126}, "r2SCAN": {"vacuum_step_hafnia_less_silica_eV": -1.44, "slab_gap_eV": 2.109, "highest_filled_state_shares": {"Si": 0.0, "O": 0.95, "Hf": 0.05, "V": 0.0, "Zr": 0.0}, "lowest_empty_state_shares": {"Si": 0.01, "O": 0.26, "Hf": 0.01, "V": 0.72, "Zr": 0.0}, "threshold_shift_V": -0.643, "largest_force_left_eV_per_angstrom": 0.064, "dopants": {"V": {"effective_coordination_number": 3.92, "oxygen_bond_angstrom": 1.734, "share_of_its_oxygens_on_Si": 0.17, "share_of_its_oxygens_on_Hf": 0.62}, "Zr": {"effective_coordination_number": 5.34, "oxygen_bond_angstrom": 2.08, "share_of_its_oxygens_on_Si": 0.33, "share_of_its_oxygens_on_Hf": 0.5}}, "Si_O_Si_bridges": 44, "oxygens_on_one_Si": 8, "O_O_bonds": 0}, "structure_from_the_learned_potentials": {"cell_angstrom": [10.5, 10.5, 30.0], "elements": "Si Si Si O O Si O Si O O O O O Si O Si O Si O O O Si O O Si O O O O O Si Si Si O Si Si O Si O O O O Si O Si O O O O O Si Si O O O Si Si O O O Si O O Si O O O O O O O O Hf O O O Hf O O O O O O O O O O O Hf Hf O O O O Hf O Hf Hf Hf Hf Hf O O O O Hf O Hf O Hf Hf O O O O Hf O O Hf O Hf Hf Hf O O Hf Hf O Hf Hf O O O O Hf O O O O O O O O O O O V O O V O O V O V O Zr O O O O O O V O O Zr O O V O", "tags": "100000100111101010100010000011111100110000011010001111111110111101101000122212212212222111111221112121211212122211211122211221112212212111221221111111111111111111111111111", "positions_angstrom": [[3.436, 6.424, 12.111], [4.351, 6.326, 9.036], [2.448, 8.462, 8.187], [2.838, 4.144, 6.347], [7.627, 9.33, 5.489], [5.653, 1.527, 7.936], [5.097, 0.8, 9.222], [7.677, 0.293, 6.183], [6.146, 0.677, 6.617], [8.414, 1.987, 12.327], [8.005, 8.715, 16.087], [4.01, 6.208, 10.612], [3.041, 5.052, 12.934], [7.079, 5.138, 6.289], [7.703, 0.072, 14.132], [1.261, 4.443, 6.596], [1.813, 3.541, 10.567], [0.442, 7.311, 6.537], [4.261, 0.069, 11.408], [1.574, 8.473, 6.803], [0.241, 3.421, 5.795], [9.214, 2.897, 6.112], [6.094, 5.061, 13.43], [8.537, 1.519, 5.452], [8.112, 7.9, 6.119], [5.745, 7.101, 8.877], [7.882, 7.853, 7.74], [10.353, 6.924, 7.988], [9.724, 3.482, 10.305], [0.4, 1.608, 11.684], [9.939, 6.915, 9.624], [1.178, 8.382, 11.172], [5.869, 6.644, 13.948], [0.368, 5.758, 10.254], [7.291, 6.694, 8.729], [4.309, 4.074, 7.025], [5.33, 2.488, 12.536], [8.02, 8.934, 14.405], [3.362, 9.729, 8.535], [4.557, 2.524, 7.337], [8.149, 4.062, 5.727], [8.451, 0.153, 7.601], [8.473, 1.536, 8.47], [10.133, 8.09, 10.743], [3.742, 0.213, 9.816], [7.405, 5.312, 7.881], [1.716, 8.458, 9.642], [3.285, 7.091, 8.101], [7.002, 2.208, 8.539], [9.685, 7.836, 5.685], [4.286, 1.189, 12.641], [9.475, 2.078, 11.099], [8.356, 6.575, 9.906], [5.161, 9.1, 15.879], [9.888, 3.771, 16.722], [8.114, 1.62, 13.87], [1.874, 2.045, 11.191], [8.967, 1.089, 9.934], [4.559, 2.94, 19.164], [4.376, 4.826, 8.46], [5.653, 3.528, 13.761], [8.737, 5.175, 14.629], [2.829, 1.933, 12.486], [0.583, 4.249, 9.783], [0.984, 4.418, 8.216], [2.415, 1.12, 9.972], [3.605, 4.315, 17.211], [9.368, 2.627, 7.71], [9.298, 2.215, 14.832], [7.318, 6.586, 5.554], [1.026, 5.926, 5.959], [5.529, 4.662, 6.099], [1.031, 9.916, 20.407], [3.741, 6.33, 22.725], [6.228, 1.083, 24.484], [3.741, 9.829, 22.727], [6.196, 2.852, 20.345], [6.27, 6.33, 22.527], [1.023, 6.326, 22.548], [5.154, 6.434, 18.675], [6.227, 4.581, 24.482], [3.428, 1.076, 24.545], [5.105, 0.927, 20.615], [8.668, 8.077, 24.548], [0.982, 4.576, 24.504], [6.228, 8.086, 24.477], [8.997, 2.823, 22.733], [7.437, 4.551, 19.995], [6.739, 9.617, 20.392], [3.898, 8.272, 18.97], [2.142, 2.098, 17.334], [10.263, 4.655, 21.011], [5.123, 8.086, 20.821], [6.27, 9.837, 22.523], [2.28, 6.327, 24.128], [5.89, 8.934, 18.587], [0.872, 6.256, 20.333], [8.808, 4.796, 18.431], [10.115, 1.074, 23.028], [9.71, 9.573, 17.271], [7.521, 9.828, 24.112], [2.771, 6.703, 19.784], [1.024, 9.828, 22.547], [9.515, 8.715, 13.876], [2.027, 4.269, 19.893], [2.279, 2.825, 24.127], [0.375, 8.032, 16.206], [10.112, 4.574, 23.03], [7.715, 7.999, 20.767], [7.52, 6.327, 24.114], [2.279, 9.827, 24.128], [8.997, 9.825, 22.731], [0.077, 0.073, 15.637], [10.259, 0.987, 20.892], [6.272, 2.826, 22.525], [0.679, 2.868, 20.472], [2.948, 7.39, 17.236], [7.169, 2.192, 18.505], [7.52, 2.824, 24.114], [3.428, 8.077, 24.544], [4.859, 4.579, 23.008], [3.786, 4.899, 19.215], [6.551, 6.456, 20.315], [1.025, 2.821, 22.546], [3.743, 2.828, 22.729], [0.392, 2.003, 16.288], [3.683, 1.046, 19.059], [8.272, 10.072, 18.868], [4.858, 8.081, 23.006], [4.86, 1.079, 23.008], [7.707, 6.629, 18.392], [0.984, 8.078, 24.505], [8.666, 4.574, 24.546], [2.991, 9.64, 20.087], [10.113, 8.077, 23.03], [5.05, 4.714, 20.857], [7.642, 1.194, 20.694], [0.577, 9.346, 18.581], [0.984, 1.078, 24.505], [8.67, 1.073, 24.546], [10.357, 5.962, 18.667], [8.998, 6.326, 22.736], [3.427, 4.578, 24.543], [1.256, 9.558, 12.281], [6.997, 7.847, 13.73], [7.032, 2.802, 14.441], [3.458, 2.937, 16.278], [1.945, 2.868, 15.028], [5.76, 6.534, 15.563], [1.828, 4.404, 14.05], [2.051, 7.225, 11.923], [0.197, 8.085, 20.912], [4.157, 10.402, 15.795], [0.479, 4.264, 13.261], [8.487, 1.39, 19.146], [2.311, 7.761, 14.571], [6.47, 7.564, 17.113], [4.437, 3.51, 14.836], [4.536, 1.643, 16.662], [4.594, 7.111, 13.035], [9.523, 2.943, 19.28], [3.713, 10.059, 17.72], [1.557, 5.444, 15.459], [8.468, 3.92, 15.543], [2.016, 1.426, 19.977], [7.488, 4.456, 16.821], [0.904, 9.262, 14.247], [4.6, 0.564, 14.093], [9.738, 1.087, 17.696], [1.813, 7.108, 16.026], [2.575, 10.164, 15.319]]}, "structure_after_r2SCAN": {"cell_angstrom": [10.5, 10.5, 30.0], "elements": "Si Si Si O O Si O Si O O O O O Si O Si O Si O O O Si O O Si O O O O O Si Si Si O Si Si O Si O O O O Si O Si O O O O O Si Si O O O Si Si O O O Si O O Si O O O O O O O O Hf O O O Hf O O O O O O O O O O O Hf Hf O O O O Hf O Hf Hf Hf Hf Hf O O O O Hf O Hf O Hf Hf O O O O Hf O O Hf O Hf Hf Hf O O Hf Hf O Hf Hf O O O O Hf O O O O O O O O O O O V O O V O O V O V O Zr O O O O O O V O O Zr O O V O", "tags": "100000100111101010100010000011111100110000011010001111111110111101101000122212212212222111111221112121211212122211211122211221112212212111221221111111111111111111111111111", "positions_angstrom": [[3.293, 6.476, 12.04], [4.351, 6.326, 9.036], [2.448, 8.462, 8.187], [2.838, 4.144, 6.347], [7.627, 9.33, 5.489], [5.653, 1.527, 7.936], [5.072, 0.829, 9.226], [7.677, 0.293, 6.183], [6.146, 0.677, 6.617], [8.309, 2.067, 12.181], [7.827, 8.764, 15.813], [3.927, 6.22, 10.58], [2.858, 5.106, 12.828], [7.079, 5.138, 6.289], [7.534, 0.111, 13.901], [1.261, 4.443, 6.596], [1.794, 3.554, 10.555], [0.442, 7.311, 6.537], [4.198, 0.022, 11.358], [1.574, 8.473, 6.803], [0.241, 3.421, 5.795], [9.214, 2.897, 6.112], [5.959, 5.096, 13.139], [8.537, 1.519, 5.452], [8.112, 7.9, 6.119], [5.745, 7.101, 8.877], [7.882, 7.853, 7.74], [10.353, 6.924, 7.988], [9.704, 3.518, 10.249], [0.356, 1.666, 11.679], [9.911, 6.909, 9.602], [1.087, 8.457, 11.079], [5.768, 6.66, 13.729], [0.365, 5.784, 10.253], [7.291, 6.694, 8.729], [4.309, 4.074, 7.025], [5.266, 2.501, 12.295], [7.871, 8.974, 14.14], [3.362, 9.729, 8.535], [4.557, 2.524, 7.337], [8.149, 4.062, 5.727], [8.451, 0.153, 7.601], [8.473, 1.536, 8.47], [10.055, 8.136, 10.662], [3.708, 0.228, 9.782], [7.405, 5.312, 7.881], [1.653, 8.492, 9.579], [3.285, 7.091, 8.101], [7.002, 2.208, 8.539], [9.685, 7.836, 5.685], [4.258, 1.192, 12.525], [9.452, 2.125, 11.046], [8.343, 6.538, 9.905], [4.943, 9.006, 15.603], [9.746, 3.82, 16.494], [7.96, 1.658, 13.694], [1.833, 2.048, 11.152], [9.013, 1.082, 9.905], [4.33, 2.998, 18.824], [4.376, 4.826, 8.46], [5.546, 3.565, 13.508], [8.577, 5.221, 14.426], [2.791, 1.907, 12.434], [0.576, 4.277, 9.772], [0.984, 4.418, 8.216], [2.373, 1.134, 9.923], [3.394, 4.374, 16.861], [9.368, 2.627, 7.71], [9.132, 2.233, 14.67], [7.318, 6.586, 5.554], [1.026, 5.926, 5.959], [5.529, 4.662, 6.099], [0.806, 9.974, 20.068], [3.471, 6.384, 22.363], [5.958, 1.138, 24.122], [3.471, 9.884, 22.364], [5.968, 2.9, 19.994], [6.0, 6.385, 22.165], [0.753, 6.38, 22.186], [4.941, 6.484, 18.339], [5.957, 4.636, 24.119], [3.159, 1.131, 24.183], [4.865, 0.981, 20.25], [8.398, 8.132, 24.185], [0.713, 4.631, 24.142], [5.958, 8.141, 24.115], [8.727, 2.878, 22.371], [7.204, 4.599, 19.696], [6.497, 9.68, 20.065], [3.678, 8.312, 18.678], [2.004, 2.103, 17.104], [10.015, 4.734, 20.629], [4.874, 8.136, 20.482], [6.0, 9.892, 22.161], [2.01, 6.382, 23.766], [5.677, 8.988, 18.272], [0.658, 6.332, 19.984], [8.635, 4.865, 18.174], [9.845, 1.129, 22.665], [9.502, 9.642, 17.01], [7.251, 9.883, 23.75], [2.579, 6.74, 19.527], [0.754, 9.883, 22.185], [9.365, 8.787, 13.604], [1.784, 4.316, 19.495], [2.009, 2.88, 23.765], [0.101, 8.077, 15.944], [9.842, 4.629, 22.668], [7.456, 8.061, 20.462], [7.251, 6.382, 23.752], [2.01, 9.882, 23.766], [8.727, 9.88, 22.369], [-0.057, 0.127, 15.412], [9.978, 1.04, 20.498], [6.002, 2.881, 22.163], [0.464, 2.933, 20.122], [2.64, 7.362, 17.039], [6.994, 2.203, 18.226], [7.25, 2.879, 23.752], [3.158, 8.132, 24.182], [4.589, 4.634, 22.646], [3.556, 4.958, 18.865], [6.316, 6.499, 19.998], [0.755, 2.876, 22.183], [3.473, 2.883, 22.367], [0.237, 2.045, 16.085], [3.426, 1.126, 18.69], [8.065, 10.125, 18.576], [4.588, 8.136, 22.644], [4.59, 1.134, 22.645], [7.525, 6.685, 18.136], [0.714, 8.133, 24.143], [8.397, 4.629, 24.183], [2.751, 9.689, 19.744], [9.843, 8.132, 22.668], [4.8, 4.763, 20.506], [7.398, 1.242, 20.434], [0.396, 9.347, 18.257], [0.714, 1.133, 24.142], [8.4, 1.128, 24.184], [10.192, 6.056, 18.287], [8.728, 6.381, 22.373], [3.157, 4.633, 24.18], [1.167, 9.669, 12.127], [6.875, 7.867, 13.467], [6.894, 2.857, 14.24], [3.329, 2.957, 15.985], [1.786, 2.906, 14.805], [5.694, 6.485, 15.328], [1.592, 4.449, 13.869], [1.938, 7.311, 11.855], [-0.056, 8.14, 20.56], [4.014, 10.371, 15.566], [0.275, 4.262, 13.032], [8.308, 1.422, 18.924], [2.1, 7.76, 14.426], [6.307, 7.606, 16.844], [4.325, 3.514, 14.57], [4.37, 1.656, 16.446], [4.437, 7.174, 12.95], [9.284, 3.008, 18.987], [3.502, 10.074, 17.391], [1.204, 5.449, 15.26], [8.322, 3.958, 15.338], [1.791, 1.464, 19.701], [7.314, 4.467, 16.605], [0.748, 9.304, 14.056], [4.638, 0.629, 13.978], [9.61, 1.134, 17.488], [1.503, 7.098, 15.833], [2.465, 10.232, 14.963]]}, "run_times": ["melt and quench of 2 cells with the learned potential PET-MAD, 64 runs (171 atoms): 2,370 to 6,006 s each on 4 vCPUs (AMD EPYC, Intel Xeon).", "r²SCAN relaxation, 128 runs (171 atoms): 114 to 1,258 s each on 16 vCPUs (AMD EPYC, Intel Xeon).", "HSE06 single point, 3 runs (171 atoms): 1,173 to 1,382 s each on 16 vCPUs (Intel Xeon)."]}